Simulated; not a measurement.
{"material": "amorphous SiO₂/largely crystalline HfO₂ with an oxide layer of 50% Ge and 50% Sr", "family": "dipole layers between amorphous silica and largely crystalline hafnia", "design": {"dopant": "Ge", "codopant": "Sr", "share": 50}, "added_cations_1e14_per_cm2": {"Ge": 3.63, "Sr": 3.63}, "method": "Learned potentials made this structure. NEP89 quenched the two films, and PET-MAD relaxed them, and then, with every mass set to 25 u, melted the middle of the stack at 5000 K, held it at 3200 K for 4.5 ps, cooled it to 1400 K in 9 ps and then to 100 K, and relaxed it. r²SCAN at 500 eV (PAW, Γ point, dipole correction) then relaxed it for up to 12 steps, towards 0.12 eV/Å. Atoms tagged 0 stayed where the potentials put them, and those tagged 2 moved as one body. The undoped stacks' and crystalline oxides' values were calculated beforehand in the DFT code, with the same PAW files. A threshold shift is the vacuum step of a blank, which is the same stack with a layer of HfO₂, less this stack's.", "check_against_measurements": "This method missed its check: for six elements, differences between mean shifts were 0.32 V off, where 0.25 was allowed and predicting no change gives 0.44. That supports a large change's direction, and not its size. The other quantities are unchecked. No measured shift was compared for Ge. Measured with Sr alone, in other stacks: the most negative of five caps of unknown dose (Kirsch et al., Applied Physics Letters, 2008), whose shifts were 0.25 to 0.6 V in size (Sivasubramani et al., VLSI Symposium 2007).", "limits": "There is no silicon channel, gate metal or fixed charge, and the layer was put at the interface by hand. The potentials have no explicit long-range electrostatics. PET-MAD's energies favour large dipoles more than r²SCAN's do, so it probably exaggerates differences between layers. The slab's free faces can set its gap. The melt's height is fixed by an assumed volume for each oxide, which the added thickness mostly repeats.", "note": "This is one small glass. Its step scatters from glass to glass by 0.6 to 1.2 V, depending on the layer, so only the mean of many is a prediction. A state's shares are as the DFT code divides it among the atoms, and another division would give other shares.", "zero_of_the_shifts": "The blank only adds HfO₂ to HfO₂, which should shift nothing, yet its vacuum step lies 0.26 ± 0.05 V from that of the stack with no layer, for an unknown cause. So the zero of these shifts is unsure by about that much, and those from the blank were mostly more negative than the measured ones.", "threshold_shift_of_all_cells_V": {"mean": -0.64, "standard_error": 0.074, "cells": 128, "mean_from_the_stack_with_no_layer": -0.375}, "r2SCAN": {"vacuum_step_hafnia_less_silica_eV": -1.328, "slab_gap_eV": 4.486, "highest_filled_state_shares": {"Si": 0.0, "O": 0.95, "Hf": 0.04, "Ge": 0.0, "Sr": 0.0}, "lowest_empty_state_shares": {"Si": 0.07, "O": 0.61, "Hf": 0.11, "Ge": 0.15, "Sr": 0.06}, "threshold_shift_V": -0.152, "largest_force_left_eV_per_angstrom": 1.067, "dopants": {"Ge": {"effective_coordination_number": 4.12, "oxygen_bond_angstrom": 1.772, "share_of_its_oxygens_on_Si": 0.5, "share_of_its_oxygens_on_Hf": 0.25}, "Sr": {"effective_coordination_number": 5.48, "oxygen_bond_angstrom": 2.572, "share_of_its_oxygens_on_Si": 0.23, "share_of_its_oxygens_on_Hf": 0.64}}, "Si_O_Si_bridges": 43, "oxygens_on_one_Si": 10, "O_O_bonds": 0}, "structure_from_the_learned_potentials": {"cell_angstrom": [10.5, 10.5, 29.0], "elements": "Si O Si O O O O O O Si O O Si O O O Si O O O Si O O O Si O O O O O Si O Si Si Si Si Si Si O O O O O Si Si O O O Si O O Si O Si Si O O Si O Si O O O O Si O O O O O Si O O Hf O O O O O O O O Hf Hf O Hf O O Hf O O O O O O O O O Hf Hf Hf Hf Hf Hf Hf O Hf O O O O O Hf Hf Hf Hf O O O Hf O O O Hf O O O Hf O O O O O Hf Hf O O O O Hf O Hf O O Ge O Ge O O Sr Sr O Ge O O O O Sr O O Sr O Ge O", "tags": "00101001100001000111111100000101000011100011011011010110011001000110111021122122111211212121211222121211122111121121221122221122221212211212122111111111111111111111", "positions_angstrom": [[4.132, 8.754, 5.868], [2.688, 8.373, 5.166], [9.862, 9.217, 11.767], [7.721, 10.191, 6.229], [8.51, 8.42, 11.443], [3.812, 10.216, 6.476], [1.936, 1.716, 5.986], [6.294, 2.83, 10.571], [4.712, 0.821, 10.47], [5.612, 3.394, 6.58], [0.353, 2.418, 8.076], [10.269, 0.332, 6.582], [8.254, 7.881, 8.403], [2.066, 4.235, 14.238], [8.756, 3.938, 7.838], [3.432, 5.638, 8.286], [9.342, 2.672, 8.669], [3.777, 3.226, 9.943], [3.086, 8.765, 12.562], [9.109, 2.944, 10.224], [3.34, 7.392, 11.789], [5.474, 5.157, 10.487], [7.657, 0.949, 11.328], [1.234, 6.253, 9.687], [0.407, 1.832, 6.538], [3.043, 1.366, 8.256], [9.001, 9.326, 8.386], [4.945, 4.82, 6.156], [0.233, 7.231, 5.487], [0.564, 8.145, 11.537], [9.237, 6.753, 5.926], [3.319, 7.609, 10.158], [8.638, 3.799, 6.211], [2.546, 6.866, 8.911], [3.883, 5.871, 6.731], [1.753, 7.31, 6.013], [0.681, 6.589, 11.158], [8.673, 2.266, 11.663], [2.022, 1.488, 10.682], [9.83, 2.774, 5.71], [2.514, 5.866, 5.836], [5.71, 3.415, 8.184], [7.988, 3.275, 18.018], [0.862, 1.04, 11.719], [7.04, 8.724, 6.01], [2.06, 6.264, 12.127], [1.654, 0.539, 13.045], [8.46, 1.379, 8.192], [5.294, 3.738, 9.717], [7.877, 3.15, 12.754], [4.424, 7.41, 6.756], [8.314, 6.842, 11.152], [5.634, 8.903, 5.206], [5.765, 5.53, 12.056], [1.329, 3.581, 15.577], [9.16, 6.843, 7.549], [8.917, 5.226, 5.498], [3.386, 1.651, 9.834], [7.789, 6.962, 9.642], [3.354, 1.25, 6.687], [6.888, 8.104, 7.531], [9.697, 5.974, 11.27], [7.098, 3.296, 5.914], [4.581, 2.198, 6.176], [8.854, 0.055, 7.342], [10.237, 3.425, 15.304], [10.451, 10.443, 10.897], [1.863, 7.658, 7.633], [7.254, 6.188, 12.167], [4.681, 6.713, 12.332], [6.052, 1.413, 11.302], [8.114, 7.74, 5.263], [9.188, 1.574, 23.78], [9.069, 2.179, 16.317], [0.566, 7.047, 18.599], [6.379, 1.572, 23.83], [9.189, 5.076, 23.777], [5.61, 0.557, 17.134], [1.449, 3.323, 22.018], [3.944, 8.572, 23.781], [6.269, 5.896, 16.64], [8.067, 4.979, 20.155], [4.185, 7.006, 19.72], [10.483, 10.321, 23.407], [7.466, 2.856, 15.307], [4.127, 3.393, 19.709], [3.939, 1.579, 23.776], [8.326, 6.416, 18.022], [7.816, 1.574, 22.307], [0.085, 1.628, 20.137], [3.98, 6.822, 21.821], [5.258, 1.466, 19.865], [9.195, 8.575, 23.78], [1.094, 9.04, 14.94], [5.273, 8.661, 19.196], [3.936, 5.076, 23.781], [6.378, 5.072, 23.831], [3.974, 3.33, 21.821], [9.381, 3.235, 19.679], [5.233, 6.823, 23.407], [4.002, 1.234, 16.094], [2.568, 5.074, 22.305], [1.679, 5.317, 18.521], [9.418, 6.664, 19.634], [6.626, 1.672, 18.436], [6.699, 3.323, 22.017], [10.486, 6.823, 23.402], [2.774, 1.508, 20.206], [8.576, 8.586, 19.928], [8.212, 0.42, 17.948], [0.095, 4.831, 19.718], [9.225, 3.322, 21.823], [6.81, 5.006, 18.289], [1.463, 1.521, 18.575], [7.816, 5.074, 22.306], [4.065, 10.278, 19.675], [9.228, 10.322, 21.823], [1.13, 5.074, 23.828], [2.13, 2.244, 16.104], [9.356, 10.479, 19.609], [1.129, 1.572, 23.834], [6.385, 8.575, 23.832], [6.702, 10.322, 22.015], [5.229, 3.324, 23.405], [7.977, 1.615, 20.165], [9.696, 0.523, 15.591], [6.704, 6.824, 22.02], [5.236, 10.322, 23.405], [1.452, 10.324, 22.018], [3.979, 10.32, 21.824], [0.449, 10.228, 18.447], [9.229, 6.825, 21.82], [2.596, 3.36, 18.474], [2.572, 8.574, 22.307], [2.565, 1.574, 22.307], [5.364, 5.33, 19.658], [5.412, 3.339, 18.081], [1.455, 6.825, 22.013], [2.883, 5.161, 20.227], [10.479, 3.322, 23.407], [3.081, 0.287, 17.921], [7.821, 8.574, 22.308], [1.136, 8.572, 23.83], [2.865, 8.629, 20.171], [9.835, 9.438, 14.914], [5.635, 1.563, 12.863], [2.362, 9.681, 13.861], [1.475, 4.861, 16.587], [3.245, 6.594, 18.031], [7.12, 8.621, 17.407], [8.632, 5.81, 15.272], [3.577, 10.171, 14.991], [6.362, 2.865, 13.878], [10.199, 2.037, 12.251], [10.387, 2.633, 17.87], [4.902, 2.65, 15.079], [9.604, 9.765, 13.236], [1.895, 8.561, 17.25], [2.888, 6.888, 14.834], [0.007, 6.331, 13.986], [4.269, 5.065, 15.682], [5.631, 4.493, 13.31], [1.648, 5.99, 14.098], [8.819, 8.281, 15.656]]}, "structure_after_r2SCAN": {"cell_angstrom": [10.5, 10.5, 29.0], "elements": "Si O Si O O O O O O Si O O Si O O O Si O O O Si O O O Si O O O O O Si O Si Si Si Si Si Si O O O O O Si Si O O O Si O O Si O Si Si O O Si O Si O O O O Si O O O O O Si O O Hf O O O O O O O O Hf Hf O Hf O O Hf O O O O O O O O O Hf Hf Hf Hf Hf Hf Hf O Hf O O O O O Hf Hf Hf Hf O O O Hf O O O Hf O O O Hf O O O O O Hf Hf O O O O Hf O Hf O O Ge O Ge O O Sr Sr O Ge O O O O Sr O O Sr O Ge O", "tags": "00101001100001000111111100000101000011100011011011010110011001000110111021122122111211212121211222121211122111121121221122221122221212211212122111111111111111111111", "positions_angstrom": [[4.132, 8.754, 5.868], [2.688, 8.373, 5.166], [10.019, 9.23, 11.645], [7.721, 10.191, 6.229], [8.674, 8.44, 11.29], [3.812, 10.216, 6.476], [1.936, 1.716, 5.986], [6.408, 2.85, 10.549], [4.859, 0.825, 10.364], [5.612, 3.394, 6.58], [0.353, 2.418, 8.076], [10.269, 0.332, 6.582], [8.254, 7.881, 8.403], [2.437, 4.195, 14.064], [8.756, 3.938, 7.838], [3.432, 5.638, 8.286], [9.342, 2.672, 8.669], [3.877, 3.234, 9.974], [3.376, 8.867, 12.358], [9.174, 2.992, 10.213], [3.61, 7.463, 11.616], [5.617, 5.177, 10.452], [7.792, 0.955, 11.254], [1.323, 6.301, 9.813], [0.407, 1.832, 6.538], [3.043, 1.366, 8.256], [9.001, 9.326, 8.386], [4.945, 4.82, 6.156], [0.233, 7.231, 5.487], [0.712, 8.137, 11.641], [9.237, 6.753, 5.926], [3.49, 7.671, 10.002], [8.638, 3.799, 6.211], [2.546, 6.866, 8.911], [3.883, 5.871, 6.731], [1.753, 7.31, 6.013], [0.795, 6.529, 11.364], [8.805, 2.253, 11.62], [2.182, 1.495, 10.686], [9.83, 2.774, 5.71], [2.514, 5.866, 5.836], [5.71, 3.415, 8.184], [8.296, 3.579, 17.713], [1.002, 1.013, 11.653], [7.04, 8.724, 6.01], [2.445, 6.306, 12.008], [1.752, 0.493, 12.993], [8.46, 1.379, 8.192], [5.381, 3.753, 9.718], [8.044, 3.165, 12.723], [4.424, 7.41, 6.756], [8.416, 6.865, 11.046], [5.634, 8.903, 5.206], [5.941, 5.57, 11.999], [1.543, 3.628, 15.351], [9.16, 6.843, 7.549], [8.917, 5.226, 5.498], [3.503, 1.661, 9.801], [7.72, 6.965, 9.613], [3.354, 1.25, 6.687], [6.888, 8.104, 7.531], [9.758, 5.998, 11.108], [7.098, 3.296, 5.914], [4.581, 2.198, 6.176], [8.854, 0.055, 7.342], [10.502, 3.358, 14.941], [10.65, 10.42, 10.761], [1.863, 7.658, 7.633], [7.448, 6.205, 12.174], [4.963, 6.842, 12.217], [6.184, 1.401, 11.215], [8.114, 7.74, 5.263], [9.539, 1.912, 23.458], [9.395, 2.109, 16.074], [0.766, 7.334, 18.202], [6.73, 1.91, 23.508], [9.54, 5.414, 23.456], [5.821, 0.707, 16.968], [1.8, 3.661, 21.696], [4.295, 8.911, 23.459], [6.809, 5.801, 16.103], [8.4, 5.28, 19.833], [4.47, 7.3, 19.386], [10.834, 10.659, 23.085], [7.668, 2.565, 15.181], [4.424, 3.714, 19.378], [4.29, 1.917, 23.454], [8.346, 6.942, 17.899], [8.167, 1.912, 21.985], [0.415, 1.974, 19.873], [4.331, 7.16, 21.499], [5.603, 1.797, 19.56], [9.546, 8.913, 23.458], [1.278, 8.818, 14.629], [5.594, 8.933, 18.874], [4.287, 5.415, 23.46], [6.729, 5.41, 23.509], [4.325, 3.668, 21.499], [9.684, 3.552, 19.366], [5.584, 7.161, 23.085], [4.18, 1.273, 15.899], [2.918, 5.412, 21.983], [1.937, 5.623, 18.155], [9.663, 7.001, 19.329], [6.908, 1.993, 18.082], [7.05, 3.662, 21.695], [10.837, 7.161, 23.08], [3.133, 1.867, 19.89], [8.905, 8.942, 19.692], [8.512, 0.712, 17.615], [0.391, 5.144, 19.357], [9.576, 3.66, 21.501], [7.169, 5.293, 17.928], [1.772, 1.821, 18.32], [8.167, 5.412, 21.984], [4.456, 10.573, 19.368], [9.579, 10.66, 21.501], [1.48, 5.412, 23.506], [2.34, 2.32, 15.972], [9.656, 10.811, 19.342], [1.48, 1.91, 23.512], [6.736, 8.913, 23.51], [7.053, 10.66, 21.693], [5.579, 3.662, 23.083], [8.287, 1.934, 19.822], [10.13, 0.401, 15.499], [7.055, 7.163, 21.698], [5.587, 10.66, 23.083], [1.803, 10.662, 21.696], [4.33, 10.658, 21.502], [0.756, 10.524, 18.239], [9.58, 7.163, 21.498], [2.902, 3.698, 18.13], [2.922, 8.913, 21.985], [2.916, 1.912, 21.986], [5.649, 5.643, 19.238], [5.683, 3.624, 17.744], [1.806, 7.163, 21.691], [3.17, 5.498, 19.885], [10.83, 3.66, 23.085], [3.339, 0.518, 17.697], [8.171, 8.912, 21.986], [1.486, 8.91, 23.508], [3.199, 8.958, 19.844], [10.065, 9.383, 14.667], [5.788, 1.521, 12.783], [2.554, 9.618, 13.682], [1.562, 4.998, 16.256], [3.499, 6.899, 17.696], [7.428, 8.969, 16.997], [8.725, 5.661, 14.427], [3.669, 10.161, 14.907], [6.523, 2.819, 13.788], [10.33, 2.002, 12.164], [10.643, 2.822, 17.565], [5.091, 2.715, 14.938], [9.674, 9.878, 13.062], [2.148, 8.886, 17.03], [3.205, 6.91, 14.657], [0.428, 6.052, 13.309], [4.599, 5.09, 15.574], [5.822, 4.499, 13.217], [2.062, 5.943, 13.878], [9.032, 8.15, 15.236]]}, "run_times": ["melt and quench of 2 cells with the learned potential PET-MAD, 64 runs (164 atoms): 3,518 to 6,139 s each on 4 vCPUs (AMD EPYC).", "r²SCAN relaxation, 128 runs (164 atoms): 112 to 991 s each on 16 vCPUs (AMD EPYC, Intel Xeon).", "HSE06 single point, 4 runs (164 atoms): 433 to 729 s each on 16 vCPUs (AMD EPYC, Intel Xeon)."]}